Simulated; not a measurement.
{"formula": "Ti3Cu4Zn", "space_group": "P4/mmm", "property": "magnetic moments under pressure", "method": {"name": "r²SCAN, from cells of slightly less and more volume with the shape and atoms relaxed, at 0 K", "program": "dft", "known_error": "In our tests of r²SCAN on three strongly magnetic metals, the net moment's fall with pressure was within 12% of the measured one in two of them, but three times too small in YFe₂, and in 29 crystals whose d ln m/d ln V was 1 or more, another meta-GGA found no magnetic order in half, and typically differed by a factor of two in the rest."}, "notes": ["The remaining notes are on the crystal's structure and ground state.", "r²SCAN can give a metal moments that are too large, or that the real one lacks, and can choose the wrong order."], "caution": "The crystal's structure or ground state is in some doubt; see the notes after the results.", "values": {"log_moment_slope_with_log_volume": 1.42, "hydrostatic_bulk_modulus_GPa": 138}, "structure": {"cell": {"a": 4.097, "c": 6.57}, "sites": [["Ti", "1a", 0, 0, 0], ["Ti", "1b", 0, 0, 0.5], ["Ti", "1c", 0.5, 0.5, 0], ["Cu", "4i", 0, 0.5, 0.2668], ["Zn", "1d", 0.5, 0.5, 0.5]], "relaxed_in": "r²SCAN", "starting_structure": "a calculated one from the Alexandria database"}, "ground_state": {"method": "r²SCAN", "program": "dft", "energy_above_hull_meV_per_atom": 65, "magnetic_order": "ferromagnetic", "kind_of_order_is_decided_in_this_method": false}, "notes_on_the_results": {"notes": ["With 2% less and more volume (steps of 0.02 in ln V), and the shape and atoms relaxed, in the same magnetic order, the pressure changes by +2.89 and −2.64 GPa, which is a bulk modulus of 138 GPa. Each 1% of volume changes a by 0.34% and c by 0.31%.", "The integral of the spin density's size, which is 0.31 μB per atom, changes by −2.72% when squeezed and by +2.98% when stretched, so d ln m/d ln V is 1.42. The net moment changes by −0.067 and +0.073 μB per formula unit.", "The remaining notes are on the crystal's structure and ground state.", "The magnetic order is undecided, since the lowest states are too close to rank with confidence."]}, "run_times": {"this_property": ["r²SCAN relaxation in a fixed cell, 5 runs (8 atoms, 810 k-points, spin-polarised): from 6 s (1 step) to 25 s (3 steps) on 16 vCPUs, summing to 79 s."]}}